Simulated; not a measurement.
{"conductor": "Cu (fcc)", "boundary": "Σ27 (115)[1-10] symmetric tilt boundary", "disorientation_deg": 31.6, "guest": "O", "series": ["The resistance that guests add to the Σ27 (115)[1-10] symmetric tilt boundary of Cu (fcc)", "The resistance that O adds to conductors' grain boundaries"], "method": "Landauer transmission at zero bias between two semi-infinite perfect crystals, from plane-wave PAW DFT in our DFT code, in r²SCAN, PBEsol and LAK (the meta-GGA of Lebeda, Aschebrock and Kümmel), all on one structure. The junction's potential comes from a slab of 163 atoms, with about 15 Å or more of each crystal, k-points that span 38 Å or more, a Gaussian smearing of 0.1 eV and no search for lower electronic states. Each crystal's potential comes from a bulk run of its own. The plane waves fade out smoothly around 540 eV in r²SCAN, 510 eV in PBEsol and 570 eV in LAK. The conductance per area, G, is averaged over the electrons' energies at 300 K, with the atoms at rest, and is summed over 618 inequivalent k-points in r²SCAN, which the program refined. With G₁ and G₂ the perfect crystals' ballistic conductances, the specific resistance is 1/G − (1/G₁ + 1/G₂)/2, a formula that takes the arriving electrons' directions to be randomised. 1 fΩ m² is 10⁻¹⁵ Ω m². Those sizes and methods are of the cell with 3.01 guests per nm². The clean boundary has the same cutoffs, in its own repeat.", "structure_found_by": "The clean boundary is flat, ordered and at 0 K. 4,129 trials on interatomic potentials, ranked by the learned potential PET-MAD, proposed its forms. r²SCAN relaxed the best in a periodic bicrystal, whose boundaries are about 12 Å apart, and this is the lowest that ended soundly, or the simplest that ties with it. It was then set between two perfect crystals at r²SCAN's lattice, which were held at the offset of that bicrystal's grains, and r²SCAN relaxed the 26 Å between them again, in a slab with about 7 Å or more of each. At 1.0 guests per nm², a learned potential proposed the guest's sites, r²SCAN relaxed 7 of them, and the lowest sound one was taken. Each denser cell starts from that site in a smaller repeat, with no new search, so it needn't be the lowest form at its coverage, and whether it would form wasn't calculated. Every cell was relaxed as a bicrystal with guests at one of its two boundaries, whose grains could part and slide, and then between perfect crystals as the clean one was. The guests are an ordered array, and not a random one. The dilute guest had no moment over 0.1 μB, so no cell has spin.", "tests": "On 15 ordered grain boundaries in 11 conductors, 25 Å of each crystal in the slab changed the resistance by at most 0.5%. Relaxing a region about 10 Å thicker around each of those boundaries changed its resistance by at most 2%. As a second code, SIESTA with TBtrans repeated 200 of our smaller ordered boundaries in PBEsol, on the same structures and by the same formula. Of those, 95 had a guest, and 183 were drawn at random. It gave no result on 2 more. Our DFT code's whole resistance differed from SIESTA's by a median 1.3%, and by at most 20%. In seven null tests, in which the guest was the host's own atom in a shaken supercell, the resistance came within 1.5% of the clean boundary's, and our margin for a real change is twice that. Without the refined run, what the guests add in the main method moved by a median 0.2% of the clean boundary's resistance, and by at most 3%, in 51 cells of 19 cases. A null test at copper's coherent twin was then 3.6% off, so without that run the margin is 7% at a boundary that reflects under a tenth.", "lab_check": "We found no usable measurement of what a known amount of an impurity adds to a boundary's resistance. On elemental metals' clean boundaries this method missed its lab check, as in earlier studies, since real polycrystals resisted up to several times as much.", "doubts": ["Some of these results are doubtful; see the notes after them."], "the_dilute_site": {"about": "In r²SCAN, PBEsol and RPBE, on r²SCAN's structures, scaled to each method's lattice, at a fixed length and at 0 K. A negative energy favours the boundary over the guest's lowest site in the bulk. In 20 tests, twice the area moved such an energy by about 0.04 eV on average (3 to 6% of the mean size), and by 0.2 eV at most. The lab check above isn't of these energies.", "sort": "an added atom", "distance_from_the_boundary's_plane_A": 1.74, "segregation_energy_eV": {"r²SCAN": -0.8, "PBEsol": -0.81, "RPBE": -0.67}}, "by_coverage": [{"guests_per_nm2": 1.0, "guests'_spacing_along_their_rows_and_between_those_A": [7.6, 13.2], "doubts": ["Some of these results are doubtful; see the notes after them."], "results": {"r²SCAN": {"specific_resistance_fOhm_m2": 0.235, "conductance_per_fOhm_m2": 0.893, "perfect_crystal's_ballistic_conductance_per_fOhm_m2": 1.13, "percent_of_channels_reflected": 21.0, "program's_estimate_of_the_k_sum's_error_in_the_conductance_percent": 0.4}, "PBEsol": {"specific_resistance_fOhm_m2": 0.233, "conductance_per_fOhm_m2": 0.8961, "perfect_crystal's_ballistic_conductance_per_fOhm_m2": 1.13, "percent_of_channels_reflected": 20.8, "program's_estimate_of_the_k_sum's_error_in_the_conductance_percent": 0.5}, "LAK": {"specific_resistance_fOhm_m2": 0.24, "conductance_per_fOhm_m2": 0.8872, "perfect_crystal's_ballistic_conductance_per_fOhm_m2": 1.13, "percent_of_channels_reflected": 21.3, "program's_estimate_of_the_k_sum's_error_in_the_conductance_percent": 0.4}}, "clean_boundary's_specific_resistance_fOhm_m2": {"r²SCAN": 0.121, "PBEsol": 0.122, "LAK": 0.124}, "added_resistance_fOhm_m2": {"r²SCAN": 0.113, "PBEsol": 0.111, "LAK": 0.115}, "added_as_percent_of_the_clean": {"r²SCAN": 93, "PBEsol": 91, "LAK": 93}, "agreement": "All 3 methods with a value have it raise the resistance, by 91% to 93%.", "in_r²SCAN": {"guest's_neighbours_within_1.25_times_its_shortest_bonds_A": {"Cu": [1.95, 1.96, 2.02, 2.02, 2.19, 2.19]}, "widening_over_the_clean_boundary_A": 0.08, "grains'_slide_from_the_start_A": 0.03, "largest_change_in_a_distance_under_3.5_A_from_the_start_A": 0.08, "guest's_Bader_charge_e": -1.13}, "notes_on_the_results": {"doubts": ["In r²SCAN and PBEsol and LAK this cell or the clean one lacks the second, refined self-consistent run, so their difference is less sure.", "An atom moved by 0.2 Å in the last relaxation, so this form differs from the bicrystal's."]}}, {"guests_per_nm2": 3.01, "guests'_spacing_along_their_rows_and_between_those_A": [2.5, 13.1], "doubts": ["Some of these results are doubtful; see the notes after them."], "results": {"r²SCAN": {"specific_resistance_fOhm_m2": 0.36, "conductance_per_fOhm_m2": 0.8024, "perfect_crystal's_ballistic_conductance_per_fOhm_m2": 1.13, "percent_of_channels_reflected": 28.9, "program's_estimate_of_the_k_sum's_error_in_the_conductance_percent": 0.4}, "PBEsol": {"specific_resistance_fOhm_m2": 0.357, "conductance_per_fOhm_m2": 0.8062, "perfect_crystal's_ballistic_conductance_per_fOhm_m2": 1.13, "percent_of_channels_reflected": 28.8, "program's_estimate_of_the_k_sum's_error_in_the_conductance_percent": 0.4}, "LAK": {"specific_resistance_fOhm_m2": 0.366, "conductance_per_fOhm_m2": 0.7975, "perfect_crystal's_ballistic_conductance_per_fOhm_m2": 1.13, "percent_of_channels_reflected": 29.2, "program's_estimate_of_the_k_sum's_error_in_the_conductance_percent": 0.4}}, "clean_boundary's_specific_resistance_fOhm_m2": {"r²SCAN": 0.121, "PBEsol": 0.122, "LAK": 0.124}, "added_resistance_fOhm_m2": {"r²SCAN": 0.239, "PBEsol": 0.236, "LAK": 0.242}, "added_as_percent_of_the_clean": {"r²SCAN": 197, "PBEsol": 194, "LAK": 195}, "agreement": "All 3 methods with a value have it raise the resistance, by 194% to 197%.", "in_r²SCAN": {"guest's_neighbours_within_1.25_times_its_shortest_bonds_A": {"Cu": [1.96, 1.96, 2.06, 2.06, 2.16, 2.16]}, "widening_over_the_clean_boundary_A": 0.2, "grains'_slide_from_the_start_A": 0.1, "largest_change_in_a_distance_under_3.5_A_from_the_start_A": 0.3, "guest's_Bader_charge_e": -1.12}, "notes_on_the_results": {"doubts": ["In r²SCAN and PBEsol and LAK this cell or the clean one lacks the second, refined self-consistent run, so their difference is less sure."]}}], "the_boundary": {"about": "In r²SCAN, for the clean boundary in the periodic bicrystal. A bond joins atoms within 3.05 Å. An atom is disturbed if its neighbours lie, as a root mean square, over a tenth of the shortest bond from their places in either grain. The grains are distorted even in their middles, so the bicrystal's two boundaries interact. ", "lattice_constants_A": [3.576, 3.576, 3.576], "energy_J_m2": 0.767, "excess_volume_A3_per_A2": 0.1, "repeat's_area_A2": 33.2, "the_boundary's_plane_is": "a glide plane", "disturbed_atoms_per_nm2": 72.3, "net_bonds_missing_per_nm2": 6.0, "shortest_distances_A": {"bicrystal": {"Cu–Cu": 2.41}, "bulk": {"Cu–Cu": 2.53}}}, "structure_at_3.01_guests_per_nm2": {"guest's_place_among_the_atoms_between_counted_from_0": 32, "repeat_in_the_plane_A": [[2.5284, 0.0, 0.0], [0.0, 13.1378, 0.0]], "lower_crystal": {"fills_the_heights_below_A": -0.291, "vectors_A": [[-2.5284, 0.0, 0.0], [1.2642, -6.5689, 0.0], [0.0, 2.4329, 0.6881]], "atoms_A": [["Cu", -0.002, 3.281, 6.246]]}, "atoms_between_A": [["Cu", -0.002, 7.665, 0.057], ["Cu", 1.262, 1.083, 0.042], ["Cu", -0.002, 10.098, 0.754], ["Cu", 1.262, 3.512, 0.723], ["Cu", -0.002, 12.523, 1.433], ["Cu", 1.262, 5.955, 1.417], ["Cu", -0.002, 1.801, 2.1], ["Cu", 1.262, 8.403, 2.129], ["Cu", -0.002, 4.228, 2.762], ["Cu", 1.262, 10.841, 2.834], ["Cu", -0.002, 6.68, 3.464], ["Cu", 1.262, 0.115, 3.513], ["Cu", -0.002, 9.15, 4.199], ["Cu", 1.262, 2.514, 4.16], ["Cu", -0.002, 11.59, 4.929], ["Cu", 1.262, 4.937, 4.788], ["Cu", -0.002, 0.827, 5.615], ["Cu", 1.262, 7.42, 5.491], ["Cu", -0.002, 3.216, 6.212], ["Cu", 1.262, 9.917, 6.274], ["Cu", -0.002, 5.669, 6.775], ["Cu", 1.262, 12.295, 7.09], ["Cu", -0.002, 8.181, 7.496], ["Cu", 1.262, 1.55, 7.737], ["Cu", 1.262, 3.991, 8.212], ["Cu", -0.002, 10.546, 8.429], ["Cu", 1.262, 6.461, 8.723], ["Cu", -0.002, 13.024, 9.215], ["Cu", 1.262, 8.685, 9.607], ["Cu", -0.002, 2.453, 9.784], ["Cu", -0.002, 4.954, 10.138], ["Cu", 1.262, 10.74, 10.741], ["O", 1.262, 12.695, 10.805], ["Cu", 1.262, 6.787, 11.205], ["Cu", -0.002, 8.799, 11.818], ["Cu", 1.262, 1.291, 11.709], ["Cu", 1.262, 3.654, 11.707], ["Cu", -0.002, 12.166, 12.478], ["Cu", -0.002, 5.481, 12.852], ["Cu", 1.262, 10.145, 13.417], ["Cu", -0.002, 2.706, 13.567], ["Cu", 1.262, 7.503, 13.762], ["Cu", 1.262, 0.542, 14.048], ["Cu", 1.262, 4.694, 14.778], ["Cu", -0.002, 11.642, 14.912], ["Cu", -0.002, 9.07, 15.348], ["Cu", 1.262, 2.383, 15.679], ["Cu", -0.002, 6.591, 15.904], ["Cu", 1.262, 13.171, 16.414], ["Cu", 1.262, 10.696, 16.871], ["Cu", -0.002, 4.174, 16.885], ["Cu", 1.262, 8.262, 17.415], ["Cu", -0.002, 1.731, 17.714], ["Cu", 1.262, 5.901, 18.128], ["Cu", -0.002, 12.362, 18.361], ["Cu", -0.002, 9.932, 18.914], ["Cu", 1.262, 3.463, 18.958], ["Cu", -0.002, 7.551, 19.554], ["Cu", 1.262, 0.954, 19.7], ["Cu", -0.002, 5.155, 20.261], ["Cu", 1.262, 11.627, 20.365], ["Cu", -0.002, 2.688, 21.0], ["Cu", 1.262, 9.217, 20.996], ["Cu", -0.002, 0.217, 21.722], ["Cu", 1.262, 6.815, 21.659], ["Cu", -0.002, 10.914, 22.404], ["Cu", 1.262, 4.389, 22.344], ["Cu", -0.002, 8.49, 23.067], ["Cu", 1.262, 1.94, 23.058], ["Cu", -0.002, 6.069, 23.738], ["Cu", 1.262, 12.63, 23.765], ["Cu", -0.002, 3.639, 24.421], ["Cu", 1.262, 10.189, 24.448], ["Cu", -0.002, 1.2, 25.123], ["Cu", 1.262, 7.758, 25.129]], "upper_crystal": {"fills_the_heights_above_A": 25.466, "vectors_A": [[2.5284, 0.0, 0.0], [-1.2642, 6.5689, 0.0], [0.0, -2.4329, 0.6881]], "atoms_A": [["Cu", -0.002, 9.95, 18.929]]}}, "notes_on_the_results": {"doubts": ["The bicrystal in which it was searched was distorted even in its grains' middles, so thicker grains may have another form."]}, "run_times": ["r²SCAN relaxation between two leads, in our DFT code (114 atoms): 21 s on one H200.", "r²SCAN relaxation of a bicrystal and its third vector, in our DFT code, 2 runs (216 to 217 atoms): 96 to 615 s each on 32 vCPUs (AMD EPYC 9755).", "r²SCAN relaxation between two leads, in our DFT code, in which at least one calculation stopped for want of memory: 1,113 s on 32 vCPUs (AMD EPYC 9755).", "r²SCAN relaxation between two leads, in our DFT code, 2 runs (115 to 343 atoms): 835 to 2,374 s each on 32 vCPUs (AMD EPYC 9755, Intel Xeon).", "r²SCAN transmission in our DFT code (487 atoms): 776 s on one H100.", "PBEsol transmission in our DFT code (487 atoms): 677 s on one H100.", "LAK transmission in our DFT code, 2 runs (162 to 487 atoms): 130 to 846 s each on one H100.", "r²SCAN transmission in our DFT code, 2 runs (162 to 163 atoms): 2,350 to 2,984 s each on 32 vCPUs (AMD EPYC 9755, Intel Xeon).", "PBEsol transmission in our DFT code, 2 runs (162 to 163 atoms): 2,014 to 3,144 s each on 32 vCPUs (AMD EPYC, Intel Xeon).", "r²SCAN relaxation of a bicrystal and its third vector, in our DFT code, 2 runs (72 to 73 atoms): 57 to 268 s each on 16 vCPUs (AMD EPYC 9755).", "LAK transmission in our DFT code (163 atoms): 2,143 s on 32 vCPUs (AMD EPYC)."]}